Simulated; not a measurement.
{"formula": "Zr5Te4", "space_group": "I4/m", "property": "vacancy", "of": {"defect": "Te vacancy", "charge": 0}, "method": {"name": "r²SCAN supercell, relaxed in a fixed cell", "program": "dft", "known_error": "In 25 pure metals the vacancy's energy was 0.3 eV from the measured one on average and up to 1.1 eV off; no alloy or metallic compound was checked, and of magnetic compounds only two oxides, whose O vacancies were 0.3 and 0.9 eV too high."}, "notes": ["It is in a supercell of 54 atoms that repeats every 10.9 Å.", "In the compound the chemical potential of Te is at most its element's, and wherever it is lower, the vacancy costs less by as much.", "The values leave out spin–orbit coupling."], "structure": {"cell": {"a": 10.86, "c": 3.882}, "sites": [["Zr", "2a", 0, 0, 0], ["Zr", "8h", 0.3092, 0.3691, 0], ["Te", "8h", 0.0529, 0.2795, 0]], "relaxed_in": "r²SCAN", "starting_structure": "a measured one from the Crystallography Open Database"}, "values": {"formation_energy_with_its_atom_put_in_its_element_eV": 4.14, "the_same_with_no_atom_moved_eV": 4.21, "element_as": "trigonal Te (space group P3_121)", "change_of_net_moment_muB": 0.0}, "ground_state": {"method": "r²SCAN", "program": "dft", "energy_above_hull_meV_per_atom": 0, "magnetic_order": "none"}, "notes_on_the_results": {"notes": ["Relaxing moves the nearest atoms: 6 Zr by between 0.09 Å inwards and 0.01 Å outwards.", "A learned potential (PET-OMat) gave DFT its first guess, and found no other low minimum by pushing the atoms around this vacancy."]}, "run_times": {"this_property": ["The learned potential PET-OMat, relaxations of a supercell with a vacancy (53 atoms, 1 defect position): 25 s on 16 vCPUs (AMD EPYC).", "r²SCAN relaxation in a fixed cell, 2 runs (3×3×3 k-mesh, 3 steps): 6.5 min (53 atoms) and 7.2 min (54 atoms) on 16 vCPUs.", "r²SCAN single point, 5 runs: from 12 s (9 atoms, 648 k-points) to 13 min (53 atoms, 3×3×3 k-mesh, spin-polarised) on 16 vCPUs, summing to 35 min.", "r²SCAN single point (9 atoms, 162 k-points): 9 s on 4 vCPUs (Intel Xeon).", "Together these used 13 vCPU-hours.", "Its runs, timed or not, include those on the perfect crystal, but not any shared ones behind its element's energy."]}}